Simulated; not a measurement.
{"formula": "Fe12Cu2Al37", "space_group": "Cm", "property": "relaxed structure and formation energy", "method": {"name": "r²SCAN", "program": "dft", "known_error": "On magnetic metals in our tests, it missed measured formation enthalpies by 0.08 eV per atom and volumes by 2% on average. Its competing phases and elements may have used any of our builds. Put on one zero, their energies agreed within 0.13 meV per atom in nine of ten, but about one magnetic run in fifty ended in another state."}, "notes": ["A learned potential took the relaxation's first steps, and DFT finished it. No distortion of lower symmetry was looked for, except any that an order of spins or orbitals brings, so the crystal may be unstable against one.", "The hull is built from a list of measured and predicted phases of these elements, in the same method. Most of those were relaxed by a learned potential and then loosely by DFT, which in a few left the potential's cell as it was.", "In our tests the cohesive energies of 22 transition metals missed by 0.4 eV per atom on average, and a compound carries its elements' errors in proportion.", "The states at the Fermi level are averaged over about 0.1 eV.", "A label such as Fe1 counts that element's sites, in the structure's order.", "The formation energy is relative to ferromagnetic bcc Fe, fcc Cu and fcc Al.", "Our list of phases has no other structure of this formula, so none was compared.", "The relaxed crystal is itself among the listed phases, one from the Materials Project.", "r²SCAN puts the magnetic metals Cr, Fe and Co too low in energy beside many of their compounds, so one that has been made can seem unstable, most of all where that element is among its competing phases. In our tests, the formation energies of CoSb, Co₂P, Zr₂Co, HfCo₂, FeGe, FeSi and Cr₃Si lay about 0.1 to 0.2 eV per atom above measured ones, but those of Pt's alloys with Cr or Fe (CrPt₃, FePt, FePt₃ and Fe₃Pt) lay about as far below.", "r²SCAN can give a metal moments that are too large, or that the real one lacks, and can choose the wrong order."], "values": {"formation_energy_eV_per_atom": -0.225, "energy_above_hull_meV_per_atom": 5, "cohesive_energy_eV_per_atom": 4.08, "band_gap_eV": 0.0, "states_at_fermi_level_per_eV_per_atom": 0.29, "unenhanced_sommerfeld_coefficient_mJ_per_K2_per_mol_of_atoms": 0.68, "density_g_per_cm3": 4.15, "volume_Å3_per_atom": 14.09, "magnetic_order": "antiferromagnetic", "kind_of_order_is_decided_in_this_method": true, "net_moment_μB_per_formula_unit": 0.0, "dimensions_of_bonding": 3, "is_polar": true, "nearest_neighbours_Å": {"Fe–Al": 2.34, "Cu–Al": 2.37}, "neighbours": {"Fe1": "10 Al at 2.43 to 2.77 Å and 1 Fe at 2.91 Å", "Fe2": "10 Al at 2.42 to 2.83 Å and 1 Cu at 2.78 Å", "Fe3": "11 Al at 2.44 to 2.88 Å", "Fe4": "9 Al at 2.40 to 2.71 Å, 1 Cu at 2.54 Å and 1 Fe at 2.91 Å", "Fe5 and Fe8": "9 Al at 2.41 to 2.68 Å and 1 Cu at 2.58 to 2.63 Å", "Fe6 and Fe7": "10 Al at 2.41 to 2.72 Å", "Fe9": "10 Al (8 at 2.34 to 2.62 and 2 at 3.01 Å) and 1 Cu at 2.56 Å", "Fe10": "10 Al (9 at 2.34 to 2.58 and 1 at 3.03 Å)", "Cu1": "7 Al at 2.37 to 2.58 Å and 4 Fe (1 at 2.54, 2 at 2.56 and 1 at 2.78 Å)", "Cu2": "9 Al (8 at 2.54 to 2.70 and 1 at 3.14 Å) and 2 Fe at 2.58 and 2.63 Å", "Al1 and Al2": "4 Fe at 2.46 to 2.76 Å and 7 Al at 2.51 to 2.74 Å", "Al3": "1 Cu at 2.37 Å, 3 Fe (1 at 2.51, 1 at 2.56 and 1 at 2.58 Å) and 6 Al (4 at 2.83 and 2 at 2.87 Å)", "Al4": "3 Fe (1 at 2.40, 1 at 2.53 and 1 at 2.64 Å) and 7 Al at 2.51 to 2.87 Å", "Al5": "1 Cu at 2.41 Å, 6 Al at 2.54 to 2.70 Å and 4 Fe (2 at 2.55, 1 at 2.57 and 1 at 2.62 Å)", "Al6 and Al15": "4 Fe (2 at 2.44 to 2.55 and 2 at 3.01 to 3.03 Å) and 10 Al at 2.67 to 2.96 Å", "Al7": "4 Fe (1 at 2.48, 1 at 2.50 and 2 at 3.01 Å), 1 Cu at 2.57 Å and 9 Al at 2.69 to 2.99 Å", "Al8 and Al13": "4 Fe at 2.46 to 2.57 Å and 7 Al at 2.52 to 2.78 Å", "Al9 and Al14": "2 Fe at 2.34 to 2.46 Å and 10 Al at 2.70 to 3.03 Å", "Al10 and Al11": "3 Fe at 2.42 to 2.57 Å and 7 Al at 2.52 to 2.84 Å", "Al12": "2 Fe at 2.34 Å (170° apart), 10 Al at 2.84 to 3.08 Å and 1 Cu at 3.14 Å", "Al16": "3 Fe (1 at 2.41, 1 at 2.55 and 1 at 2.64 Å), 1 Cu at 2.66 Å and 8 Al at 2.70 to 3.03 Å", "Al17": "4 Fe (2 at 2.45 and 2 at 2.46 Å) and 8 Al at 2.78 to 2.87 Å", "Al18": "3 Fe (1 at 2.45, 1 at 2.59 and 1 at 2.62 Å), 2 Cu at 2.58 and 2.70 Å and 7 Al at 2.69 to 3.01 Å", "Al19": "3 Fe (1 at 2.48, 1 at 2.54 and 1 at 2.71 Å), 1 Cu at 2.55 Å and 8 Al at 2.69 to 2.90 Å", "Al20 and Al26": "3 Fe (2 at 2.42 to 2.47 and 1 at 2.83 to 2.88 Å), 1 Cu at 2.54 to 2.56 Å and 8 Al at 2.69 to 3.01 Å", "Al21, Al22, Al23 and Al24": "3 Fe at 2.41 to 2.72 Å and 9 Al at 2.65 to 3.08 Å", "Al25": "3 Fe (1 at 2.42, 1 at 2.53 and 1 at 2.77 Å) and 9 Al at 2.66 to 2.93 Å"}, "lowest_mixture_of_other_formulas": [{"formula": "Fe4Al13", "space_group": "C2/m", "share_of_atoms": 0.733, "formation_energy_eV_per_atom": -0.221, "structure_is_from": "the Materials Project"}, {"formula": "FeCu2Al4", "space_group": "R-3m", "share_of_atoms": 0.137, "formation_energy_eV_per_atom": -0.259, "structure_is_by_analogy": true}, {"formula": "FeAl2", "space_group": "I4/mmm", "share_of_atoms": 0.129, "formation_energy_eV_per_atom": -0.251, "structure_is_by_analogy": true}], "energy_above_that_mixture_meV_per_atom": 5}, "structure": {"cell": {"a": 15.517, "b": 7.848, "c": 12.411, "beta": 108.08}, "sites": [["Fe", "2a", 0, 0, 0], ["Fe", "2a", 0.004, 0, 0.599], ["Fe", "2a", 0.1739, 0, 0.3703], ["Fe", "2a", 0.1817, 0, 0.9789], ["Fe", "2a", 0.489, 0, 0.6183], ["Fe", "2a", 0.4914, 0, 0.9705], ["Fe", "2a", 0.6899, 0, 0.0023], ["Fe", "2a", 0.6937, 0, 0.3561], ["Fe", "4b", 0.2752, 0.2032, 0.7085], ["Fe", "4b", 0.4102, 0.2981, 0.2649], ["Cu", "2a", 0.1697, 0, 0.7697], ["Cu", "2a", 0.5927, 0, 0.4912], ["Al", "2a", 0.0091, 0, 0.2018], ["Al", "2a", 0.0195, 0, 0.408], ["Al", "2a", 0.0314, 0, 0.8136], ["Al", "2a", 0.1581, 0, 0.1613], ["Al", "2a", 0.1654, 0, 0.5735], ["Al", "2a", 0.3239, 0, 0.5303], ["Al", "2a", 0.3243, 0, 0.9253], ["Al", "2a", 0.4024, 0, 0.7594], ["Al", "2a", 0.4118, 0, 0.2653], ["Al", "2a", 0.5735, 0, 0.8197], ["Al", "2a", 0.6099, 0, 0.1542], ["Al", "2a", 0.7624, 0, 0.7102], ["Al", "2a", 0.7818, 0, 0.212], ["Al", "2a", 0.8509, 0, 0.0307], ["Al", "2a", 0.8577, 0, 0.443], ["Al", "4b", 0.0777, 0.2834, 0.3213], ["Al", "4b", 0.0904, 0.252, 0.9882], ["Al", "4b", 0.102, 0.2717, 0.6576], ["Al", "4b", 0.2195, 0.2807, 0.8745], ["Al", "4b", 0.2241, 0.2974, 0.5113], ["Al", "4b", 0.2707, 0.2148, 0.3241], ["Al", "4b", 0.2766, 0.2131, 0.0978], ["Al", "4b", 0.4057, 0.2896, 0.8735], ["Al", "4b", 0.4092, 0.2904, 0.6499], ["Al", "4b", 0.4565, 0.2063, 0.0952], ["Al", "4b", 0.4582, 0.2026, 0.4643]], "relaxed_in": "r²SCAN", "before_relaxation": {"source": "a calculated one from the Materials Project", "space_group": "Cm", "cell": {"a": 15.433, "b": 7.812, "c": 12.323, "beta": 108.1}, "sites": [["Fe", "2a", 0, 0, 0], ["Fe", "2a", 0.0016, 0, 0.6013], ["Fe", "2a", 0.1727, 0, 0.3701], ["Fe", "2a", 0.1799, 0, 0.9839], ["Fe", "2a", 0.488, 0, 0.6202], ["Fe", "2a", 0.4925, 0, 0.9743], ["Fe", "2a", 0.6869, 0, 0.0024], ["Fe", "2a", 0.6923, 0, 0.3577], ["Fe", "4b", 0.2744, 0.2054, 0.7111], ["Fe", "4b", 0.4088, 0.2964, 0.2651], ["Cu", "2a", 0.1689, 0, 0.7719], ["Cu", "2a", 0.5901, 0, 0.4911], ["Al", "2a", 0.0071, 0, 0.204], ["Al", "2a", 0.0187, 0, 0.4104], ["Al", "2a", 0.0313, 0, 0.8151], ["Al", "2a", 0.156, 0, 0.1641], ["Al", "2a", 0.1643, 0, 0.5762], ["Al", "2a", 0.3223, 0, 0.5327], ["Al", "2a", 0.322, 0, 0.9248], ["Al", "2a", 0.3999, 0, 0.7599], ["Al", "2a", 0.4118, 0, 0.2702], ["Al", "2a", 0.5709, 0, 0.8201], ["Al", "2a", 0.6105, 0, 0.1573], ["Al", "2a", 0.7631, 0, 0.7106], ["Al", "2a", 0.782, 0, 0.2153], ["Al", "2a", 0.8506, 0, 0.0358], ["Al", "2a", 0.8566, 0, 0.4447], ["Al", "4b", 0.0789, 0.2781, 0.3242], ["Al", "4b", 0.0894, 0.2508, 0.9901], ["Al", "4b", 0.0996, 0.269, 0.6577], ["Al", "4b", 0.2181, 0.2784, 0.8761], ["Al", "4b", 0.2213, 0.2928, 0.5122], ["Al", "4b", 0.269, 0.218, 0.3276], ["Al", "4b", 0.2759, 0.2145, 0.099], ["Al", "4b", 0.4039, 0.2874, 0.8764], ["Al", "4b", 0.4088, 0.2865, 0.6505], ["Al", "4b", 0.4557, 0.2082, 0.0973], ["Al", "4b", 0.458, 0.2078, 0.4673]]}}, "run_times": {"relaxation_and_ground_state": ["The learned potential PET-OMat, first guess at the structure, which DFT may not use (51 atoms): 9 s on 4 vCPUs (Intel Xeon).", "r²SCAN single point, 62 runs: from 24 s (51 atoms, 15 k-points, spin-polarised) to 17 min (102 atoms, 36 k-points, spin-polarised, light settings) on 16 vCPUs, summing to 4.0 h.", "r²SCAN relaxation, 3 runs (spin-polarised): from 2.3 min (102 atoms, 36 k-points, 5 steps) to 8.4 min (51 atoms, 72 k-points, 10 steps) on 16 vCPUs, summing to 16 min.", "r²SCAN single point with band energies (102 atoms, 72 k-points, bands at 70 k-points, spin-polarised): 5.7 min on 16 vCPUs (AMD EPYC).", "Together these used 70 vCPU-hours."]}}